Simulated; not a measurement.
{"formula": "ScO2", "space_group": "C2/m", "property": "point defect", "of": {"defect": "F on O's site", "site": ["O", "4i", 0.1426, 0, 0.8536]}, "method": {"name": "HSE06 supercell at one k-point, with the atoms held where r²SCAN left them after a search in PBEsol, and corrected for its size", "program": "VASP 6.6.1, with our DFT code for the band gap and the permittivities, and pydefect 0.10.1 for the correction", "known_error": "Twenty donors' levels were 0.13 eV from measured ones on average, but the eight deeper than 0.1 eV were 0.3 off and the worst 1.2."}, "notes": ["Charges from +1 to −1 were calculated, in a supercell of 96 atoms whose images lie 10.7 Å apart. There, at one mean-value k-point, away from Γ, VASP relaxed twelve defect structures with PBEsol, and then, with r²SCAN, the best at each charge that the defect held. A relaxation stops, often at its first step in the second functional, once it is predicted to gain under 4 meV more in the first or 8 meV in the second, and that gain is counted. One that runs out of steps may have up to 50 meV left. The size correction (after Kumagai and Oba) uses a static permittivity of 12.0 to 13.6 by axis. Of two sites it is on the one that is lowest at a charge of +1, by 0.94 eV in PBEsol. Its other charges were started only there, and on another site its levels may differ.", "Only the nearest neighbours are listed, so longer bonds may be left out.", "The remaining notes are on the crystal's structure and ground state.", "The gap in r²SCAN is typically 20 to 30% too narrow, by our tests."], "caution": "Some of these results are doubtful; see the notes after them.", "structure": {"cell": {"a": 6.569, "b": 3.368, "c": 5.746, "beta": 95.8}, "sites": [["Sc", "4i", 0.1784, 0, 0.2254], ["O", "4i", 0.1426, 0, 0.8536], ["O", "4i", 0.4012, 0, 0.5452]], "relaxed_in": "r²SCAN", "starting_structure": "a calculated one from the Open Quantum Materials Database"}, "values": {"host_band_gap_eV": 5.32, "stable_charges": null, "transition_levels": [{"charges": "+1/-1", "above_valence_band_eV": null, "below_conduction_band_eV": null}]}, "ground_state": {"method": "r²SCAN", "program": "our DFT code", "energy_above_hull_meV_per_atom": 77, "magnetic_order": "none"}, "notes_on_the_results": {"notes": ["VASP then ran HSE06 on four of the defect's structures and on the perfect cell, with the atoms held. Those are the states that were stable in r²SCAN or might become so, and the hybrid hasn't tested any other charge. The valence-band top is the perfect cell's highest level, moved by r²SCAN's step from its k-point to the true top, and the gap of 5.3 eV is HSE06's by our DFT code.", "The study in r²SCAN has these doubts. At a charge of −1, but for the move of the conduction-band bottom to HSE06's, electrons are bound hardly more deeply than in the perfect crystal, if at all, and may lie on the host. So that charge isn't counted. Whether a charge more negative than +1 is stable isn't known, since that turns on an energy that this method can't give. The hybrid ran only on its structures, so a level beside a charge of −1 isn't settled here either.", "As the Fermi level rises through the gap, the defect's charge seems to go from +1 to −1. (+1/−1) isn't settled, and came out 2.66 eV above the valence-band top and 2.65 eV below the conduction-band bottom. It takes more than one electron at once (negative U), and there the charge 0 lies 0.26 eV higher.", "Counting from the valence-band top, the study from r²SCAN's energies, in the same gap, has (+1/−1) at 2.57 eV. Not all of that study's levels are settled.", "At a charge of +1, it has 4 Sc at 2.20 to 2.30 Å and 4 O at 2.52 to 2.66 Å, where O had 4 Sc at 2.12 Å and 4 O at 2.58 to 2.68 Å. At a charge of −1, it has 4 Sc at 2.06 to 2.40 Å and 2 O at 2.33 to 2.39 Å, where O had 4 Sc at 2.12 Å and 1 O at 2.58 Å, and lies 0.3 Å off the site.", "At a charge of −1, HSE06 leaves a force of 0.9 eV/Å, net of any in the perfect cell, on an atom, so that state might gain up to some tenths of an eV by relaxing.", "HSE06 often makes so wide a gap too narrow, by a few tenths of an eV or, in the widest, by over 2 eV, so levels may lie further from one edge or both than is given, and one just inside the true gap may be missed."]}, "run_times": {"this_property": ["Our DFT code, r²SCAN single point (6 atoms, 160 k-points): 4 s on 4 vCPUs (Intel Xeon 6975P-C).", "Our DFT code, HSE06 single point with band energies (6 atoms, 100 k-points, bands at 8 k-points): 19 s on 16 vCPUs (AMD EPYC).", "Our DFT code, r²SCAN single point with band energies (6 atoms, 300 k-points, bands at 4 k-points): 3 s on 4 vCPUs (AMD EPYC 9R45).", "Our DFT code, r²SCAN DFPT Γ-point phonons, permittivity and Born charges with their ground state (6 atoms, 160 k-points, further k-points of its own for the field's response): 13 s on 4 vCPUs (Intel Xeon 6975P-C).", "pydefect, finite-size charge corrections, 22 runs: 2 to 3 s each on 4 vCPUs (AMD EPYC), summing to 59 s.", "Its runs, timed or not, include those on the perfect crystal, and the semilocal search for the defect's structures."]}}